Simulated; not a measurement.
{"formula": "BaRh4O8", "space_group": "R-3m", "property": "electric field gradients and quadrupole couplings", "method": {"name": "r²SCAN", "program": "dft", "known_error": "In our tests on 74 crystals, none a known magnet or with a U, 83 quadrupole couplings lay typically 10% from the measured ones, but small ones can be far off, and in four salts with nearly degenerate d orbitals Fe's Mössbauer splittings were mostly 1.6 to 3 times too large."}, "notes": ["The gradients are for atoms at rest. Vzz is the tensor's principal value of largest size. A coupling is the size of eQVzz/h, for the isotope's tabulated quadrupole moment Q (Stone, IAEA, INDC(NDS)-0833, 2021). A site's number counts its element's sites in the structure's order.", "The remaining notes are on the crystal's structure and ground state.", "Without a U, r²SCAN can turn an insulating oxide or halide with moments into a metal.", "r²SCAN can give a metal moments that are too large, or that the real one lacks, and can choose the wrong order."], "caution": "Some of these results are doubtful; see the notes after them.", "structure": {"cell": {"a": 6.131, "c": 18.284}, "sites": [["Ba", "3a", 0, 0, 0], ["Rh", "3b", 0, 0, 0.5], ["Rh", "9d", 0.5, 0, 0.5], ["O", "6c", 0, 0, 0.2169], ["O", "18h", 0.1658, 0.8342, 0.5542]], "relaxed_in": "r²SCAN", "starting_structure": "a calculated one from the Alexandria database"}, "values": {"sites": {"Ba": {"Vzz_1e21_V_per_m2": -15.7, "asymmetry": 0.02, "isotope": "137Ba", "quadrupole_coupling_size_MHz": 89.7, "highest_NQR_line_MHz": 44.8}, "Rh1": {"Vzz_1e21_V_per_m2": 8.87, "asymmetry": 0.08}, "Rh2": {"Vzz_1e21_V_per_m2": 7.23, "asymmetry": 0.65}, "O1": {"Vzz_1e21_V_per_m2": -2.28, "asymmetry": 0.09, "Vzz_axis": "along c", "isotope": "17O", "quadrupole_coupling_size_MHz": 1.41, "highest_NQR_line_MHz": 0.423}, "O2": {"Vzz_1e21_V_per_m2": -3.26, "asymmetry": 0.15, "isotope": "17O", "quadrupole_coupling_size_MHz": 2.02, "highest_NQR_line_MHz": 0.602}}}, "ground_state": {"method": "r²SCAN", "program": "dft", "energy_above_hull_meV_per_atom": 61, "magnetic_order": "ferrimagnetic", "kind_of_order_is_decided_in_this_method": false}, "notes_on_the_results": {"notes": ["By Löwdin's projections, O1's p orbital along the axis of Vzz holds 1.65 electrons, and the two across it 1.59 each on average; O2's p orbital along the axis of Vzz holds 1.67 electrons, and the two across it 1.60 each on average. These counts move charge from anions to cations, so they compare only between sites with like neighbours, and to about 0.03 electron. In our tests an imbalance of under 0.2 electron followed the gradient poorly.", "At Ba, Rh1 and Rh2, a coarser mesh of k-points may change the gradient by up to a quarter, or by 0.04 × 10²¹ V/m² where it is small.", "The gradients are those of the magnetic state, whose order, uneven filling of the orbitals or slight distortion can give a site a gradient or an asymmetry that the structure's symmetry forbids. Where it makes a site's atoms differ, the largest is given. Vzz runs from +6.61 to +7.23 at Rh2. An NQR line leaves out the hyperfine field of that order, which would split it.", "The remaining notes are on the crystal's structure and ground state.", "The magnetic order is undecided, since the lowest states are too close to rank with confidence."]}, "run_times": {"this_property": ["r²SCAN single point with electric field gradients, 2 runs (13 atoms, spin-polarised): 63 s (448 k-points) and 92 s (972 k-points) on 16 vCPUs (AMD EPYC).", "r²SCAN single point (13 atoms, 8×8×8 k-mesh, spin-polarised): 79 s on 16 vCPUs (AMD EPYC).", "Together these used 62 vCPU-minutes."]}}